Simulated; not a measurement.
{"formula": "KNpF6", "space_group": "R-3m", "property": "magnetic ground state among collinear orders", "method": {"name": "r²SCAN+U (U = 1 eV on Np)", "program": "dft", "known_error": "Our tests don't give its error for the magnetic order of a compound of Np or Pu, and it can choose the wrong order, or give one to a crystal that really has none."}, "notes": ["The moments are spins alone, and a site's is that within a sphere whose radius is about 0.4 of its atom's shortest bond.", "The values with spin–orbit coupling rest on a further run, with no atom moved and the spins started along c. All the others leave it out. A small change in an actinide's spin doesn't show that the coupling matters little.", "The moments on neptunium are the spins alone, without the orbital moment, which opposes the spin and is usually as large or larger. The real moments on neptunium, and their order, may be quite different, or they may vanish.", "With spin–orbit coupling a gap in r²SCAN+U is usually too narrow, so it needn't be nearer the real one than the gap without."], "caution": "Some of these results are doubtful; see the notes after them.", "values": {"magnetic_order": "ferromagnetic", "kind_of_order_is_decided_in_this_method": false, "net_moment_μB_per_formula_unit": 2.0, "magnetisation_T": 0.11, "site_moments_μB": {"Np": 1.78}, "with_spin_orbit": {"sizes_of_spin_moments_μB": {"Np": 1.67}, "net_spin_moment_μB_per_formula_unit": 1.9}, "without_it_on_the_same_k_points": {"sizes_of_spin_moments_μB": {"Np": 1.78}, "net_spin_moment_μB_per_formula_unit": 2.0}, "list_of_orders": [{"order": "spins opposed in none of the Np–Np pairs at 6.56 Å and all at 6.77 Å", "energy_meV_per_magnetic_atom": -0.1}, {"order": "spins opposed in 2/3 of the Np–Np pairs at 6.56 Å and 1/3 at 6.77 Å", "energy_meV_per_magnetic_atom": -0.1}, {"order": "spins opposed in 2/3 of the Np–Np pairs at 6.56 Å and 2/3 at 6.77 Å", "energy_meV_per_magnetic_atom": 0.0}, {"order": "parallel spins", "energy_meV_per_magnetic_atom": 0}]}, "structure": {"cell": {"a": 6.555, "c": 16.838}, "sites": [["K", "3a", 0, 0, 0], ["Np", "3b", 0, 0, 0.5], ["F", "18h", 0.1467, 0.8533, 0.573]], "relaxed_in": "r²SCAN+U (U = 1 eV on Np)", "starting_structure": "a calculated one, made by putting other elements into a structure from the Materials Project or the Crystallography Open Database and relaxing it with the learned potential PET-OMat"}, "ground_state": {"method": "r²SCAN+U", "program": "dft", "energy_above_hull_meV_per_atom": 8}, "notes_on_the_results": {"notes": ["By their coarse meshes of k-points, the list's energies can be several meV off.", "The lowest orders that were compared lie within 1 meV per magnetic atom of each other, so in this method the crystal would order only below about 10 K, if at all, unless other pairs of spins couple more strongly.", "The crystal's relaxation began in space group Fm-3m with 8 atoms in the primitive cell, and didn't keep that symmetry.", "The magnetic order is undecided, since the lowest states are too close to rank with confidence. One of them has opposed spins and no net moment, and the values are for another.", "This is the lowest state found from five collinear starts. The list's distances and energies, per Np, are from rougher runs with fewer k-points, on the structure relaxed from parallel spins. With the full k-points, and relaxed only where that promised a gain, the best other state lies within 0.1 meV per Np of it. The list leaves out the state without moments, which lies at +730.", "The electrons with a U may settle in several states, and this is the lowest that a search found in this cell. The orbitals with a U have less symmetry than the starting structure, and the atoms were free to follow. An order of f orbitals can distort a crystal far more here than it really does."]}}